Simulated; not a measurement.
{"formula": "SrSiP2", "space_group": "C2/c", "property": "lattice thermal conductivity", "of": {"temperature_K": 300}, "method": {"name": "harmonic phonons by finite displacements in r²SCAN", "program": "Our DFT code for the forces and phonopy 4.13 for the interpolation, with our own scripts for the force constants and sums", "known_error": "In our tests of r²SCAN, 11 of 136 crystals with a measured structure had an imaginary mode, and in 7 crystals whose lowest mode was at 20i to 73i cm⁻¹, VASP's lay within 9 cm⁻¹ of it."}, "notes": ["The remaining notes are on the crystal's structure and ground state.", "The gap in r²SCAN is typically 20 to 30% too narrow, by our tests."], "caution": "Some of these results are doubtful; see the notes after them.", "values": {"conductivity_W_per_m_K": null}, "structure": {"cell": {"a": 10.334, "b": 10.321, "c": 14.067, "beta": 100.64}, "sites": [["Sr", "8f", 0.027, 0.1792, 0.391], ["Sr", "8f", 0.2078, 0.4475, 0.115], ["Si", "8f", 0.1026, 0.1885, 0.6613], ["Si", "8f", 0.1451, 0.4365, 0.838], ["P", "4e", 0, 0.4273, 0.25], ["P", "4e", 0, 0.9421, 0.25], ["P", "8f", 0.0382, 0.3209, 0.9361], ["P", "8f", 0.1993, 0.0564, 0.5664], ["P", "8f", 0.2425, 0.1908, 0.2477]], "relaxed_in": "r²SCAN", "starting_structure": "a calculated one from the Alexandria database"}, "ground_state": {"method": "r²SCAN", "program": "our DFT code", "energy_above_hull_meV_per_atom": 0, "magnetic_order": "none"}, "notes_on_the_results": {"notes": ["No conductivity was calculated, since the Boltzmann equation needs every phonon to be real.", "There are imaginary modes at 2 of the 6 wavevectors that were calculated. The lowest calculated mode is 27i cm⁻¹ at Γ. It has 61% of its kinetic energy on P and 35% on Sr. P moves furthest. So the crystal would distort at 0 K, unless zero-point motion prevents it. Heat can make such a structure stable, which harmonic phonons can't show."]}, "run_times": {"this_property": ["Our DFT code, r²SCAN single point, 220 runs: from 16 s (32 atoms, 64 k-points) to 2.5 min (64 atoms, 32 k-points) on 16 vCPUs, summing to 4.5 h.", "Our DFT code, r²SCAN DFPT permittivity and Born charges with their ground state (32 atoms, 30 k-points, further k-points of its own for the field's response): 7 s on one H100 GPU.", "phonopy, phonon spectrum and thermal properties from given force constants (32 atoms): 20 s on 4 vCPUs (Intel Xeon).", "phonopy, phonon density of states from given force constants (32 atoms): 3 s on 4 vCPUs (Intel Xeon).", "Together these used 72 vCPU-hours and 7 s of an H100."]}}